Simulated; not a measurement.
{"formula": "NiCl2·6H2O", "space_group": "C2/m", "property": "orbital make-up of the electronic states", "method": {"name": "r²SCAN+U+rVV10 (U = 2.4 eV on Ni), with Löwdin's projections of the states", "program": "our DFT code", "known_error": "In our tests on eleven compounds of Cr to Ni, VASP's U, which acts on other orbitals than our DFT code's, gave the d states 1 to 9 points more of the valence edge, in one made the lowest empty state another band's, and moved the d states' centre up by up to 0.4 eV and the anion's p down by up to 0.6 in the five where those were compared, while another choice of orbitals often changes a share by 10 to 60% of itself."}, "notes": ["Our DFT code projects the states on free atoms' orbitals, made orthogonal by Löwdin's method, and our own script averages over energy, so counts and shares are approximate.", "A shell's centre is the mean energy of the middle 80% of its filled states, over all its element's atoms, and its marks are the means around their 10% and 90% points. Its count includes its share of the bonds, so a formally empty shell has one too.", "What a shell has below the lowest energy that is counted, as in the 2s bands of N, O and F, is left out, so its count can be short.", "Energies are from the valence-band top, and states are counted down to −12 eV. A shell may have gaps between its marks, so its centre is a mean and needn't be a level. Weight in a distant band can pull a mark far out, and the centre too.", "The U lowers the filled states of the shell that it acts on and raises the empty ones, so these figures depend on its size.", "The shares of the highest filled and the lowest empty state are means over any states that are degenerate with them. Those within 0.3 eV can differ, since a flatter band nearby can outweigh that state.", "The rest of the states lies in shells that aren't named, such as most elements' outer s, or in no orbital, as between the atoms. Most metals' empty p shells aren't projected on, so their neighbours' counts and shares take in part of that weight.", "The remaining notes are on the crystal's structure and ground state.", "In our tests on oxides of divalent Mn or Ni, the gap in r²SCAN with a U was mostly too narrow, by up to 1.8 eV.", "r²SCAN+U+rVV10 can choose the wrong magnetic order, or give one to a crystal that really has none."], "structure": {"cell": {"a": 10.215, "b": 6.965, "c": 6.415, "beta": 123.3}, "sites": [["Ni", "2a", 0, 0, 0], ["O", "4i", 0.2881, 0, 0.7079], ["O", "8j", 0.0353, 0.2012, 0.2612], ["H", "4i", 0.185, 0, 0.5531], ["H", "4i", 0.2716, 0, 0.8448], ["H", "8j", 0.0574, 0.2656, 0.7648], ["H", "8j", 0.1066, 0.3063, 0.2813], ["Cl", "4i", 0.277, 0, 0.1794]], "relaxed_in": "r²SCAN+U+rVV10 (U = 2.4 eV on Ni)", "starting_structure": "a measured one from the Crystallography Open Database"}, "values": {"filled_shells": {"Ni 3d": {"electrons_per_atom": 8.2, "centre_eV": -2.1, "lower_mark_eV": -4.7, "upper_mark_eV": -0.5}, "O 2p": {"electrons_per_atom": 5.0, "centre_eV": -4.18, "lower_mark_eV": -7.5, "upper_mark_eV": -1.2}, "H 1s": {"electrons_per_atom": 0.4, "centre_eV": -6.96, "lower_mark_eV": -7.6, "upper_mark_eV": -3.7}, "Cl 3p": {"electrons_per_atom": 5.6, "centre_eV": -1.1, "lower_mark_eV": -2.7, "upper_mark_eV": -0.3}}, "shares_within_0.3_eV_of_the_valence_band_top_percent": {"Cl 3p": 47, "O 2p": 28, "Ni 3d": 22, "H 1s": 1, "the rest": 2}, "shares_within_0.3_eV_of_the_conduction_band_bottom_percent": {"Ni 3d": 82, "Cl 3p": 10, "O 2p": 3, "H 1s": 1, "the rest": 4}, "shares_of_the_highest_filled_state_percent": {"Cl 3p": 59, "Ni 3d": 20, "O 2p": 19, "H 1s": 1, "the rest": 2}, "shares_of_the_lowest_empty_state_percent": {"Ni 3d": 82, "Cl 3p": 9, "O 2p": 3, "H 1s": 2, "the rest": 4}}, "ground_state": {"method": "r²SCAN+U+rVV10", "program": "our DFT code", "energy_above_hull_meV_per_atom": 0, "magnetic_order": "antiferromagnetic"}, "run_times": {"this_property": ["Our DFT code, r²SCAN+U+rVV10 single point with density of states (42 atoms, 75 k-points, 600-point k-mesh for the density of states, spin-polarised): 91 s on 16 vCPUs (AMD EPYC)."]}}